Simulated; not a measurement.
{"formula": "Na2Ti2Sb2O", "space_group": "I4/mmm", "property": "sound speeds, the Debye temperature, and rough estimates of the thermal conductivity", "method": {"name": "Christoffel's equation for sound, starting from the crystal as relaxed in LAK", "program": "VASP 6.6.1", "in_general": "The elastic constants, from strained cells in the ground state's own method, give the speeds and the Debye temperature. Cahill's model gives the conductivity of a glass, and Slack's formula a rough one for the crystal, with no scattering calculated and the anharmonicity guessed from Poisson's ratio. In our test on 51 measured crystals, with r²SCAN's elastic constants, Slack's was typically off by a factor of 2.6, either way. The ground state's own program gives the stresses. Our own scripts fit the elastic constants to them, and apply the published formulas.", "caveats": ["The ground state's runs didn't search the filling of the open d or f shell, so a state of lower energy, perhaps with a gap, may have been missed."]}, "structure": {"cell": {"a": 4.215, "c": 16.501}, "sites": [["Na", "4e", 0, 0, 0.1779], ["Ti", "4c", 0, 0.5, 0], ["Sb", "4e", 0, 0, 0.3769], ["O", "2a", 0, 0, 0]], "relaxed_in": "LAK", "starting_structure": "a measured one from the Crystallography Open Database"}, "values": {"longitudinal_sound_speed_of_a_polycrystal_in_km/s": null, "shear_sound_speed_of_a_polycrystal_in_km/s": null, "Debye_mean_of_the_sound_speeds_in_km/s": null, "highest_sound_speed_in_any_direction_in_km/s": null, "lowest_sound_speed_in_any_direction_in_km/s": null, "acoustic_impedance_of_a_polycrystal_in_MRayl": null, "Debye_temperature_from_the_elastic_constants_in_K": null, "least_lattice_thermal_conductivity_at_300_K_by_Cahill's_model_in_W/(m_K)": null, "lattice_thermal_conductivity_at_300_K_by_Slack's_formula_in_W/(m_K)": null}, "notes_on_the_results": {"notes": ["Sound, from the elastic constants by VASP's LAK: not settled, since a strained cell's calculation failed."]}, "run_times": {"this_calculation": ["The learned potential PET-OMat, finite-difference Hessian to precondition DFT's relaxation (28 atoms): 14 s on 4 vCPUs (AMD EPYC).", "VASP, LAK relaxation in a fixed cell for the elastic constants, unfinished (28 atoms, 6×6×6 k-mesh, spin-polarised): 10 h on 32 vCPUs (Intel Xeon).", "Together these used 320 vCPU-hours."]}}